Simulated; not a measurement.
{"formula": "YPtAgAu", "space_group": "F-43m", "property": "relaxed structure and formation energy", "method": {"name": "r²SCAN", "program": "our DFT code", "known_error": "On alloys and other crystals with few anions or none in our tests, it missed measured formation enthalpies by 0.05 eV per atom and volumes by 1.5% on average. Its competing phases and elements may have used any of our builds. Put on one zero, their energies agreed within 0.13 meV per atom in nine of ten, but about one magnetic run in fifty ended in another state."}, "notes": ["A learned potential took the relaxation's first steps, and DFT finished it. No distortion of lower symmetry was looked for, except any that an order of spins or orbitals brings, so the crystal may be unstable against one.", "The values with spin–orbit coupling rest on a further run, with no atom moved. All the others leave it out. In our tests on six compounds, our DFT code and VASP differed by 0.01 eV per atom on average in the coupling's effect on the formation energy.", "The hull is built from a list of measured and predicted phases of these elements, in the same method. Most of those were relaxed by a learned potential and then loosely by DFT, which in a few left the potential's cell as it was.", "In our tests the cohesive energies of 22 transition metals missed by 0.4 eV per atom on average, and a compound carries its elements' errors in proportion.", "The states at the Fermi level are averaged over about 0.1 eV.", "The formation energy is relative to hcp Y (ferromagnetic in r²SCAN, unlike the real metal; the moments lower that metal by about 40 meV per Y atom), fcc Pt, fcc Ag and fcc Au.", "Our list of phases has no other structure of this formula, so none was compared."], "structure": {"cell": {"a": 6.777}, "sites": [["Y", "4a", 0, 0, 0], ["Pt", "4c", 0.25, 0.25, 0.25], ["Ag", "4b", 0.5, 0.5, 0.5], ["Au", "4d", 0.75, 0.75, 0.75]], "relaxed_in": "r²SCAN", "before_relaxation": {"source": "a calculated one from the Alexandria database", "space_group": "F-43m", "cell": {"a": 6.829}, "sites": [["Y", "4a", 0, 0, 0], ["Pt", "4c", 0.25, 0.25, 0.25], ["Ag", "4b", 0.5, 0.5, 0.5], ["Au", "4d", 0.75, 0.75, 0.75]]}}, "values": {"formation_energy_eV_per_atom": -0.687, "energy_above_hull_meV_per_atom": 114, "cohesive_energy_eV_per_atom": 4.71, "band_gap_eV": 0.0, "states_at_fermi_level_per_eV_per_atom": 0.32, "unenhanced_sommerfeld_coefficient_mJ_per_K2_per_mol_of_atoms": 0.76, "density_g_per_cm3": 12.57, "volume_Å3_per_atom": 19.45, "magnetic_order": "none", "formation_energy_with_spin_orbit_eV_per_atom": -0.657, "band_gap_with_spin_orbit_eV": 0.0, "states_at_fermi_level_with_spin_orbit_per_eV_per_atom": 0.35, "dimensions_of_bonding": 3, "is_polar": false, "nearest_neighbours_Å": {"Ag–Au": 2.93, "Pt–Ag": 2.93, "Y–Pt": 2.93}, "neighbours": {"Y": "4 Pt at 2.93 Å, 4 Au at 2.93 Å and 6 Ag at 3.39 Å", "Pt": "4 Y at 2.93 Å, 4 Ag at 2.93 Å and 6 Au at 3.39 Å", "Ag": "4 Pt at 2.93 Å, 4 Au at 2.93 Å and 6 Y at 3.39 Å", "Au": "4 Ag at 2.93 Å, 4 Y at 2.93 Å and 6 Pt at 3.39 Å"}, "lowest_mixture_of_other_formulas": [{"formula": "YAu2", "space_group": "I4/mmm", "share_of_atoms": 0.375, "formation_energy_eV_per_atom": -0.919, "structure_is_from": "the Materials Project"}, {"formula": "YPt2", "space_group": "Cmcm", "share_of_atoms": 0.375, "formation_energy_eV_per_atom": -1.216, "structure_is_from": "our own calculations"}, {"formula": "Ag", "share_of_atoms": 0.25}], "energy_above_that_mixture_meV_per_atom": 114}, "notes_on_the_results": {"notes": ["The YPt₂ in the mixture lies 45 meV per atom below a measured form, which is in space group Fd-3m (COD 2310882).", "No lower state came from starting with parallel spins."]}, "run_times": {"relaxation_and_ground_state": ["The learned potential PET-MAD, first guess at the structure, which DFT may not use (4 atoms): 10 s on 4 vCPUs (AMD EPYC).", "Our DFT code, r²SCAN single point, 4 runs (4 atoms): from 5 s (432 k-points, light settings) to 16 s (432 k-points, spin-polarised, light settings) on 4 vCPUs, summing to 41 s.", "Our DFT code, r²SCAN relaxation, 2 runs (4 atoms, 4 steps): 8 s (8×8×8 k-mesh) and 40 s (14×14×14 k-mesh) on 4 vCPUs.", "Our DFT code, r²SCAN single point with band energies (4 atoms, 8×8×8 k-mesh, bands at 108 k-points): 14 s on 4 vCPUs (AMD EPYC).", "Our DFT code, r²SCAN single point with density of states (4 atoms, 12×12×12 k-mesh): 10 s on 4 vCPUs (AMD EPYC).", "Our DFT code, r²SCAN+SOC single point with density of states (4 atoms, 12×12×12 k-mesh): 14 s on 16 vCPUs (Intel Xeon).", "Together these used 12 vCPU-minutes."]}}